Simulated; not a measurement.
{"formula": "Co9S8", "space_group": "Fm-3m", "property": "vacancy", "of": {"defect": "S vacancy", "charge": 0}, "method": {"name": "r²SCAN supercell, relaxed in a fixed cell", "program": "dft", "known_error": "In 25 pure metals the vacancy's energy was 0.3 eV from the measured one on average and up to 1.1 eV off; no alloy or metallic compound was checked, and of magnetic compounds only two oxides, whose O vacancies were 0.3 and 0.9 eV too high."}, "notes": ["An element's sites are numbered in the order in which the structure lists them.", "The remaining notes are on the crystal's structure and ground state.", "r²SCAN puts the magnetic metals Cr, Fe and Co too low in energy beside many of their compounds, so this crystal's energy above the hull may be too high."], "caution": "The crystal's structure or ground state is in some doubt; see the notes after the results.", "values": {"formation_energy_with_its_atom_put_in_its_element_eV": null, "element_as": null, "change_of_net_moment_muB": null}, "structure": {"cell": {"a": 9.724}, "sites": [["Co", "4a", 0, 0, 0], ["Co", "32f", 0.3738, 0.3738, 0.3738], ["S", "8c", 0.25, 0.25, 0.25], ["S", "24e", 0.2387, 0, 0]], "relaxed_in": "r²SCAN", "starting_structure": "a measured one from the Crystallography Open Database"}, "ground_state": {"method": "r²SCAN", "program": "dft", "energy_above_hull_meV_per_atom": 50, "magnetic_order": "antiferromagnetic", "kind_of_order_is_decided_in_this_method": false}, "notes_on_the_results": {"notes": ["Its energy isn't settled. It changes the moments of atoms over 5.3 Å away by up to 0.8 μB, so the supercell has left the crystal's magnetic state. In a supercell of 68 atoms that repeats every 9.7 Å, the calculation gave 3.55 eV for the vacancy on S1, against orthorhombic S₈ (space group Fddd). A lone vacancy's energy in this crystal may be very different, so nothing here counts as a value. A learned potential (PET-OMat) gave DFT its first guess.", "The remaining notes are on the crystal's structure and ground state.", "Its volume ends 6% smaller than in the measured structure from which it began, which is beyond the usual error.", "An atom of Co has a shortest bond of 2.32 Å, against 2.48 in the starting structure. So it may have ended in a lower spin state than the real crystal's, and then the structure, moments and gap aren't the real one's.", "Learned potentials relaxed some other structures of this formula and put them higher, and DFT didn't calculate them, so one may still be lower.", "The magnetic order is undecided, since the lowest states are too close to rank with confidence. DFT often gives a metal weak moments that the real one lacks, so this one's may not be real."]}, "run_times": {"this_property": ["The learned potential PET-OMat, relaxations of a supercell with a vacancy (67 atoms, 3 defect positions): 41 s on 16 vCPUs (Intel Xeon).", "r²SCAN relaxation in a fixed cell, 3 runs (3×3×3 k-mesh, spin-polarised): from 4.1 min (68 atoms, 5 steps) to 6.0 min (67 atoms, 7 steps) on 16 vCPUs (AMD EPYC), summing to 15 min.", "r²SCAN single point, 4 runs (spin-polarised): from 48 s (17 atoms, 600 k-points) to 8.0 min (67 atoms, 150 k-points) on 16 vCPUs (AMD EPYC), summing to 18 min.", "r²SCAN single point (17 atoms, 108 k-points, spin-polarised): 52 s on 4 vCPUs (AMD EPYC).", "Together these used 9.0 vCPU-hours.", "Its runs, timed or not, include those on the perfect crystal, but not any shared ones behind its element's energy."]}}